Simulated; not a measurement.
{"material": "amorphous Hf₅₁Al₂₉Ta₂₀ oxide", "nominal_atomic_percent": {"Al": 9.81, "Hf": 17.26, "O": 66.16, "Ta": 6.77}, "how_its_cells_were_made": "The learned potential PET-MAD-S 1.6 cooled 6 melts of about 98 atoms (starting temperature 4000 to 4500 K) at 88 to 98 K/ps, with its pressure corrected to DFT's, to 45% of their starting temperature, and then to 300 K in a few ps. VASP, in r²SCAN+rVV10 without spin, then relaxed each glass's atoms and volume at 0 K. Springs kept the hot anions from pairing. So fast a quench leaves more disorder than a real glass has, and the composition may really crystallise or unmix.", "cells": 6, "density": {"method": "The volume that VASP's r²SCAN+rVV10 gave after the learned potential's quench.", "known_error": "It was 4% from the measured density (root mean square) in 45 oxide glasses and dense films.", "g_per_cm3": 7.51}, "thermal_conductivity": {"method": "Calculated by the harmonic theory of Allen and Feldman, in r²SCAN+rVV10 without spin, by our plane-wave PAW DFT code. That relaxed each cell's atoms again at its volume, to 0.003 eV/Å, and found its force constants by perturbation theory, at 500 eV and Γ. They were interpolated to 4×4×4 wavevectors, with the long-ranged forces of the Born charges. A mode's diffusivity sums its couplings to the others by the heat flux, and we gave that sum's delta function a Gaussian's standard deviation of 1.2 to 1.3 meV, which is four spacings of the lower half of the modes. The modes have Bose–Einstein statistics, and the structure is frozen at every temperature. Anharmonicity, the long free paths of sound waves, any electrons' heat and a film's interfaces are left out.", "known_error": "It usually reads low, and it failed its check on films. For about 55 bulk oxide glasses at room temperature, it gave a median 0.8 of the measured value, and 0.65 to 1.1 for eight in ten. About a quarter of those were measured as diffusivities, which we multiplied by our own heat capacities. For 19 oxide and nitride films the median was 0.8 too, but that range was 0.5 to 1.6, and it predicted the changes between one laboratory's films no better than assuming none. In–Zn and In–Ga–Zn oxides read 0.45 to 0.75, and no oxide of Hf or Zr could be checked. Other temperatures are nearly unchecked, and the cold values can be much lower still, as Si₃N₄'s was at 100 K.", "numerical_tests": "In tests on three to fourteen oxide cells each, other k-points, a higher cutoff or HSE06 moved the value at 300 K by under 2%. Twice the atoms moved Al₂O₃'s by 2%, and SiO₂'s by −1 ± 8%. VASP's force constants, with our own sum, agreed within 3% in two cells.", "cautions": ["Some of these results are doubtful; see the notes after them."], "at_300_k_w_per_m_k": 0.769, "its_standard_error_over_the_cells": 0.01, "by_cell_at_300_k_w_per_m_k": {"1": 0.768, "2": 0.785, "3": 0.739, "4": 0.824, "5": 0.725, "6": 0.77}, "thermal_diffusivity_at_300_k_mm2_per_s": 0.319, "by_temperature_w_per_m_k": {"100 K": 0.365, "150 K": 0.508, "200 K": 0.62, "250 K": 0.705, "300 K": 0.769, "400 K": 0.851, "500 K": 0.9, "600 K": 0.929}, "notes_on_the_results": {"cautions": ["In cell 2, some interpolated modes away from Γ are imaginary, and are left out.", "In cell 2, halving or doubling the Gaussian changes the value at 100 K by 13%."]}}, "minimum_thermal_conductivity": {"method": "Cahill and Pohl's formula, for comparison, with the speeds of sound from Voigt's averages of VASP's r²SCAN+rVV10 elastic constants. For those a learned potential proposed how the ions follow a strain.", "known_error": "For about 75 oxides and nitrides, the value at 300 K was a median 1.0 times the measured one, and 0.7 to 1.6 for eight in ten. Such cells' Young's moduli average about a fifth under the measured ones, so the speeds are probably a tenth low.", "longitudinal_and_transverse_speeds_km_per_s": [4.95, 2.63], "at_300_k_w_per_m_k": 0.95, "at_high_temperature_w_per_m_k": 1.1}, "thermodynamics": {"method": "Our harmonic sums over the same r²SCAN+rVV10 modes of our DFT code, at constant volume.", "known_error": "They weren't checked against measurements. They leave out anharmonicity, expansion, the glass transition and the configurational entropy.", "heat_capacity_j_per_g_k": {"100 K": 0.128, "150 K": 0.194, "200 K": 0.248, "250 K": 0.289, "300 K": 0.321, "400 K": 0.362, "500 K": 0.387, "600 K": 0.402}, "vibrational_entropy_at_300_k_j_per_k_and_mole_of_atoms": 18.7, "zero_point_energy_mev_per_atom": 74.5}, "vibrations": {"method": "Our sums over the same harmonic r²SCAN+rVV10 modes and Allen–Feldman diffusivities of our DFT code, with the cells pooled. A participation ratio is 1 where all atoms share a mode's energy equally.", "known_error": "They weren't checked against measurements. In four cells of various glasses, VASP's wavenumbers agreed within about 5 cm⁻¹ (root mean square). So small a cell describes the lowest band poorly, and overstates a localised mode's participation ratio.", "columns": ["per cent of the modes", "their mean diffusivity in mm²/s", "per cent of the conductivity at 300 K", "their mean participation ratio at Γ", "per cent of the infrared intensity at Γ, by the Born charges of every cell"], "by_wavenumber_per_cm": {"0 to 50": [1.6, 0.891, 6.1, 0.17, 0.1], "50 to 100": [7.3, 0.473, 14.7, 0.21, 0.5], "100 to 150": [8.7, 0.351, 12.9, 0.24, 1.1], "150 to 200": [8.3, 0.301, 10.2, 0.33, 2.2], "200 to 250": [7.4, 0.274, 7.9, 0.37, 4.2], "250 to 300": [7.3, 0.299, 8.2, 0.38, 7.3], "300 to 350": [6.8, 0.302, 7.3, 0.39, 8.3], "350 to 400": [6.8, 0.284, 6.4, 0.37, 8.0], "400 to 450": [6.4, 0.26, 5.1, 0.34, 7.6], "450 to 500": [6.3, 0.253, 4.6, 0.31, 10.5], "500 to 550": [5.6, 0.252, 3.7, 0.28, 9.0], "550 to 600": [5.1, 0.256, 3.1, 0.28, 10.3], "600 to 650": [4.4, 0.271, 2.6, 0.25, 6.8], "650 to 700": [3.7, 0.292, 2.1, 0.24, 6.3], "700 to 750": [3.3, 0.309, 1.8, 0.25, 5.0], "750 to 800": [3.4, 0.275, 1.4, 0.22, 4.1], "800 to 850": [3.1, 0.247, 1.0, 0.18, 3.7], "850 to 900": [2.4, 0.2, 0.6, 0.12, 2.7], "900 to 950": [1.3, 0.104, 0.1, 0.06, 1.5], "950 to 1000": [0.6, 0.111, 0.1, 0.04, 1.1], "1000 to 1050": [0.1, 0.086, 0.0, null, 0.0]}}, "dielectric_response": {"method": "Perturbation theory in r²SCAN+rVV10 by our DFT code, on a shifted 2×2×2 mesh, with the ions' part from the harmonic modes at Γ. One soft mode can dominate that part in a cell, so these are medians over every cell.", "known_error": "These weren't themselves checked against measurements. In 356 oxide cells both constants were a median 2% above those of a method in VASP, whose static constant erred by about 25% against measured oxides. That one was 1.6 to 1.8 times too high for five of nine films with much La or Zr, and only 0.4 to 0.6 of the four highest measured constants, those of Nb₂O₅, SrTa₂O₆, LaLuO₃ and a bismuth borate.", "electronic_dielectric_constant": 3.88, "static_dielectric_constant": 14.8, "mean_born_charges_e": {"Al": 3.07, "Hf": 4.89, "O": -2.29, "Ta": 5.44}}, "run_times": ["r²SCAN+rVV10 relaxation, perturbation theory with a field and Allen–Feldman sums in our DFT code, 6 runs (97 to 103 atoms): 424 to 710 s each on 16 vCPUs (AMD EPYC)."]}